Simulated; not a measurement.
{"formula": "C24H20N4O4", "space_group": "P-1", "property": "band gap", "method": {"name": "HSE06, without phonons or spin–orbit coupling, but for the values that name the coupling", "program": "dft", "known_error": ""}, "notes": ["HSE06's band edges were sought on its k-mesh, at points where the ground state's bands lie at or near their edges, and where its own levels pointed to a narrower gap. So a place that symmetry doesn't fix is usually taken from those bands, and is only rough.", "Coordinates of k are in the reciprocal axes of the conventional cell."], "values": {"band_gap_eV": 3.12, "gap_type": "indirect", "valence_top_at": "zone-boundary point k = (0, 0.5, 0)", "conduction_bottom_at": "near k = (−0.19, 0.2, 0.1)", "least_direct_gap_eV": 3.16, "least_direct_gap_at": "near k = (−0.21, 0.27, 0.07)", "band_gap_with_spin_orbit_eV": 3.12}, "structure": {"cell": {"a": 7.468, "b": 8.823, "c": 8.931, "alpha": 61.06, "beta": 73.02, "gamma": 69.14}, "sites": [["C", "2i", 0.0242, 0.0131, 0.3345], ["C", "2i", 0.0308, 0.1327, 0.5241], ["C", "2i", 0.0558, 0.1468, 0.357], ["C", "2i", 0.1179, 0.3029, 0.2028], ["C", "2i", 0.2491, 0.8063, 0.0433], ["C", "2i", 0.3233, 0.4682, 0.596], ["C", "2i", 0.3255, 0.9509, 0.9384], ["C", "2i", 0.3573, 0.6885, 0.8342], ["C", "2i", 0.3919, 0.4382, 0.4481], ["C", "2i", 0.4258, 0.9601, 0.776], ["C", "2i", 0.4295, 0.5317, 0.6486], ["C", "2i", 0.4423, 0.8324, 0.7229], ["H", "2i", 0.0404, 0.029, 0.2036], ["H", "2i", 0.056, 0.2371, 0.5406], ["H", "2i", 0.1731, 0.7816, 0.1731], ["H", "2i", 0.1826, 0.449, 0.6688], ["H", "2i", 0.2022, 0.5692, 0.0857], ["H", "2i", 0.2683, 0.4697, 0.8943], ["H", "2i", 0.308, 0.0526, 0.9803], ["H", "2i", 0.3015, 0.3999, 0.4038], ["H", "2i", 0.4919, 0.0705, 0.6902], ["H", "2i", 0.5187, 0.8417, 0.5972], ["O", "2i", 0.128, 0.4254, 0.2342], ["O", "2i", 0.1572, 0.3029, 0.0566], ["N", "2i", 0.2661, 0.6814, 0.9917], ["N", "2i", 0.352, 0.5564, 0.8011]], "relaxed_in": "r²SCAN+rVV10", "starting_structure": "a measured one from the Crystallography Open Database"}, "ground_state": {"method": "r²SCAN+rVV10", "program": "dft", "energy_above_hull_meV_per_atom": 182, "band_gap_eV": 2.41, "magnetic_order": "none"}, "notes_on_the_results": {"notes": ["Spin–orbit coupling doesn't change the gap in r²SCAN on this structure, and so is taken not to change HSE06's.", "The remaining notes are on the crystal's structure and ground state.", "Its volume ends 8% smaller than in the measured structure from which it began. The calculation leaves out thermal and zero-point expansion."]}, "run_times": {"this_property": ["HSE06 single point with band energies (52 atoms, 3×3×3 k-mesh, bands at 9 k-points): 31 s on 32 vCPUs (AMD EPYC).", "r²SCAN single point, 2 runs (52 atoms): 8 s (3×3×3 k-mesh) and 11 s (80 k-points) on 16 vCPUs (AMD EPYC).", "r²SCAN single point with band energies, 3 runs (52 atoms, 3×3×3 k-mesh): from 11 s (bands at 30 k-points) to 20 s (bands at 107 k-points) on 16 vCPUs (AMD EPYC), summing to 46 s.", "r²SCAN+SOC single point with band energies (52 atoms, 3×3×3 k-mesh, with a search for the band edges over many further k-points): 23 s on 16 vCPUs (AMD EPYC).", "Together these used 40 vCPU-minutes.", "Of these, the runs added for a study of the band edges with spin–orbit coupling (methods run: r²SCAN, r²SCAN+SOC) used 23 vCPU-minutes.", "A calculation may also rest on runs that weren't added for it."]}}